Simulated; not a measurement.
{"formula": "Ta3Mn2Ru", "space_group": "P4/mmm", "property": "optical response and colour of a metal", "method": {"name": "r²SCAN", "program": "dft", "known_error": "In our tests on 21 metals, its reflectance near 633 nm missed the measured one by 4 percentage points in the median, but by 19 to 28 in copper, TiN and AuAl₂, and in an earlier test by 38 in VN."}, "notes": ["The spectrum is that of independent particles, without local fields or spin–orbit coupling. The free electrons' damping isn't calculated, but taken as 0.1 eV. The transitions between bands are smeared by 0.1 eV, and their lifetimes, which would smooth peaks and dips, are left out.", "A reflectance is a flat surface's at normal incidence, and the colour is that of its mirror reflection in daylight. They and ε are means over polarisations. The film is free-standing and has that mean ε, and the sunlight is AM1.5G. The sphere is far smaller than the wavelength, and a value for a range is a mean over photon energy.", "The lowest plasmon is taken as the first energy at which ε₁ rises through zero with an ε₂ under 2, or under 5 if that zero is sharp. The strongest peak of energy loss can lie far higher. Over 8 eV ε₁ often grazes zero, so the plasmon can be many eV wide, and another zero could have counted. Its energy hasn't been tested against measurement."], "structure": {"cell": {"a": 3.077, "c": 9.278}, "sites": [["Ta", "1a", 0, 0, 0], ["Ta", "2g", 0, 0, 0.3231], ["Mn", "2h", 0.5, 0.5, 0.1655], ["Ru", "1d", 0.5, 0.5, 0.5]], "relaxed_in": "r²SCAN", "starting_structure": "a calculated one from the Alexandria database"}, "values": {"unscreened_plasma_energy_of_free_electrons_eV": 4.03, "least_unscreened_plasma_energy_over_polarisations_eV": 3.37, "polarisation_of_plasmon_and_onset": "across c", "lowest_plasmon_eV": 17.02, "interband_onset_eV": null, "reflectance_percent": {"450 nm": 57, "550 nm": 57, "633 nm": 55, "650 nm": 55}, "permittivity_at_633_nm": {"ε1": 19, "ε2": 29}, "interband_ε2": {"0.5 eV": 48, "0.75 eV": 28, "1 eV": 19, "1.25 eV": 18, "1.5 eV": 21, "2 eV": 30, "3 eV": 29, "5 eV": 17}, "colour_CIELAB": {"L*": 80, "a*": -1, "b*": -1, "C*": 1}, "sunlight_absorbed_by_an_opaque_piece_percent": 45, "daylight_through_a_10_nm_film_percent": 13, "width_of_hyperbolic_range_eV": 0.0, "absorption_of_a_small_sphere_in_water_um2_per_um3": {"400 to 700 nm": 7.1, "700 to 1350 nm": 3.7}, "mean_interband_ε2_from_800_to_2500_nm": 25}, "ground_state": {"method": "r²SCAN", "program": "dft", "energy_above_hull_meV_per_atom": 10, "magnetic_order": "none"}, "notes_on_the_results": {"notes": ["The free electrons' plasma energy is 4.03 eV (4.3 across c and 3.4 along c). The plasmon is given for light polarised across c, where the crystal conducts best. That polarisation's ε₁ first rises through zero at 0.95 eV, but with an ε₂ of 22 that is too damped to count as a plasmon. The lowest zero that is sharp, or has little loss, is the plasmon at 17.02 eV.", "Up to 8 eV, the mean ε₂ of the transitions between bands has a local peak of 32 at 2.3 eV. For light polarised across c, the ε₂ of the transitions between bands is already over 1 at 0.3 eV, the lowest energy that is looked at, so no onset is given. A clear window, in which it stays under 1 just above the plasmon, is looked for only where the plasmon lies under 5 eV.", "Between 0.5 and 5 eV, a small sphere of it in water absorbs with its most prominent peak at 1.03 eV, where its cross-section for each volume is 4.5 μm² per μm³ and ε is 4.5 + 20i for the polarisation that absorbs most. By 5 eV that cross-section has risen further, to 32. The sphere's plasmon needs ε₁ near −3.5 and a small ε₂.", "From 3.29 eV to 3.60 eV, ε₁ is negative for one polarisation and positive for another, and that is the widest of several such stretches. But to count as hyperbolic it has to be larger in size than ε₂ in both, and no such range is 0.05 eV wide. Within that stretch it comes nearest at 3.44 eV, where ε is 1.4 + 23i across c and −1.6 + 24i along c."]}, "run_times": {"this_property": ["r²SCAN single point with independent-particle optics (6 atoms, 726 k-points, 363-point k-mesh for the optics, 102 bands, k·p interpolation between the k-points): 58 s on 4 vCPUs (AMD EPYC)."]}}